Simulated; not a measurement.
{"conductor": "ZrSi2 (C49)", "space_group": "Cmcm (63)", "shape": "a free-standing (001) film", "atoms_in_the_bare_cut's_repeat": "Zr10Si20", "nominal_thickness_nm_at_r²SCAN's_lattice": 1.83, "series": ["The (001) films of ZrSi2 (C49)", "Conductors' bare films of about 1.8 nm in thickness"], "about": "The ballistic conductance counts the channels that are open along the current, with the atoms at rest. It's the most that this perfect periodic structure could pass, with ideal contacts, and isn't a resistivity: a real line conducts far less once it's longer than a mean free path, and roughness can scatter its surface's states most.", "method": "Plane-wave PAW DFT in VASP, in r²SCAN, PBEsol, RPBE and PBEsol+SOC, at 450 eV, with the datasets Si and Zr_sv, about 15 Å of vacuum and no dipole correction. The structure is r²SCAN's, and in PBEsol and RPBE it's scaled evenly to that method's own bulk volume, without being relaxed again. PBEsol+SOC adds spin–orbit coupling to PBEsol's converged potential, without further self-consistency. The self-consistent run, which gives the work function, has a Gaussian smearing of 0.06 eV, and k-points that span 60 Å or more. In its fixed potential we took the bands and their slopes at 104 k-points in r²SCAN. Our own script then continued each level linearly across its cell of that mesh, found the chemical potential at 300 K, and averaged the number of open channels over the electrons' energies. The bulk's values are calculated likewise, along the same direction. The nominal thickness is that of a layer that holds the conductor's atoms at the bulk's mean volume for an atom. The excess energy is at 0 K, over as much of the bulk crystal as its atoms make. 1 fΩ m² is 10⁻¹⁵ Ω m², and one quantum is 77.5 µS.", "structure_found_by": "It's a flat cut through the crystal. It keeps r²SCAN's bulk lattice along its plane, in the shortest repeat. PBEsol relaxed all its atoms, both as cut and from a shaken start with no symmetry. The shaken one ended no lower, to within 9 meV, so r²SCAN then relaxed the other. Longer repeats and other packings weren't searched, so it needn't be the lowest form, and a real film might reconstruct or break up. r²SCAN's relaxation has 0.1 eV of smearing, and k-points that span 40 Å or more. With those it also tried a start with parallel moments and one with mixed signs. No moment of 0.1 μB stayed that lowers the cell by 3 meV, so the final runs start with no spin.", "tests": "Our sums gave free electrons' exact conductance within 1% in one, two and three dimensions, but they can miscount at a node or a small gap, usually upwards, unless the mesh there is very fine. Several metals' bulk conductances are within about 1% of those that a second code, our DFT code, gave by another method, and CoSi's and CuAl2's within 3%. A finer mesh moved most tested bulks' by at most about 1%. In seven films, of Cu, Ru, Mo, NiAl, MoP, CoSi and NbAs, a cutoff of 600 eV, 5 Å more vacuum, denser k-points or a finer mesh for the bands moved r²SCAN's conductance by at most 1.1%, its excess energy by 0.4% and its work function by 0.03 eV (0.7%). ", "lab_check": "The conductance hasn't been checked against measurements. The work functions missed our check, on 24 clean faces of ten elements, in films of 1.5 nm or more, against Derry, Kern and Worth's recommended values (as arXiv:1902.07811 quotes them). On average r²SCAN's were 0.28 eV (5.9%) off, PBEsol's 0.20 eV (4.2%) and RPBE's 0.41 eV (8.7%), mostly too low, where our mark was 5%. Their changes between faces were 38 to 43% off, against a mark of 35%, though about 89% had the right sign.", "results": {"r²SCAN": {"ballistic_conductance_along": {"[100]": {"in_quanta_of_2e2_over_h_per_nm_of_width": 5.85, "per_area_of_the_cross_section_per_fOhm_m2": 0.247, "the_bulk's_per_fOhm_m2": 0.332, "over_the_bulk's": 0.746, "quanta_with_the_chemical_potential_shifted_by_eV": {"-0.2": 7.97, "-0.1": 7.21, "+0.1": 4.68, "+0.2": 3.77}, "conductivity_over_the_bulk's_if_all_states_had_one_lifetime": 0.465}, "[1-10]": {"in_quanta_of_2e2_over_h_per_nm_of_width": 4.25, "per_area_of_the_cross_section_per_fOhm_m2": 0.18, "the_bulk's_per_fOhm_m2": 0.226, "over_the_bulk's": 0.796, "quanta_with_the_chemical_potential_shifted_by_eV": {"-0.2": 6.15, "-0.1": 5.67, "+0.1": 2.71, "+0.2": 1.83}, "conductivity_over_the_bulk's_if_all_states_had_one_lifetime": 0.492}}, "density_of_states_at_the_chemical_potential_per_eV_and_atom_of_the_conductor": 0.276, "the_bulk's_density_of_states": 0.206, "work_function_eV": 4.38, "excess_energy_eV_per_atom": 0.173, "excess_energy_per_nominal_surface_J_m2": 1.52}, "PBEsol": {"lengths_scaled_by": 0.9918, "ballistic_conductance_along": {"[100]": {"in_quanta_of_2e2_over_h_per_nm_of_width": 5.96, "per_area_of_the_cross_section_per_fOhm_m2": 0.254, "the_bulk's_per_fOhm_m2": 0.34, "over_the_bulk's": 0.747, "quanta_with_the_chemical_potential_shifted_by_eV": {"-0.2": 8.23, "-0.1": 7.47, "+0.1": 4.86, "+0.2": 3.72}, "conductivity_over_the_bulk's_if_all_states_had_one_lifetime": 0.471}, "[1-10]": {"in_quanta_of_2e2_over_h_per_nm_of_width": 4.31, "per_area_of_the_cross_section_per_fOhm_m2": 0.184, "the_bulk's_per_fOhm_m2": 0.242, "over_the_bulk's": 0.76, "quanta_with_the_chemical_potential_shifted_by_eV": {"-0.2": 6.43, "-0.1": 5.88, "+0.1": 2.62, "+0.2": 1.75}, "conductivity_over_the_bulk's_if_all_states_had_one_lifetime": 0.425}}, "density_of_states_at_the_chemical_potential_per_eV_and_atom_of_the_conductor": 0.29, "the_bulk's_density_of_states": 0.217, "work_function_eV": 4.4, "excess_energy_eV_per_atom": 0.19, "excess_energy_per_nominal_surface_J_m2": 1.69}, "RPBE": {"lengths_scaled_by": 1.0066, "ballistic_conductance_along": {"[100]": {"in_quanta_of_2e2_over_h_per_nm_of_width": 5.57, "per_area_of_the_cross_section_per_fOhm_m2": 0.234, "the_bulk's_per_fOhm_m2": 0.341, "over_the_bulk's": 0.686, "quanta_with_the_chemical_potential_shifted_by_eV": {"-0.2": 8.02, "-0.1": 7.24, "+0.1": 4.63, "+0.2": 3.54}, "conductivity_over_the_bulk's_if_all_states_had_one_lifetime": 0.434}, "[1-10]": {"in_quanta_of_2e2_over_h_per_nm_of_width": 4.49, "per_area_of_the_cross_section_per_fOhm_m2": 0.189, "the_bulk's_per_fOhm_m2": 0.232, "over_the_bulk's": 0.813, "quanta_with_the_chemical_potential_shifted_by_eV": {"-0.2": 6.21, "-0.1": 5.75, "+0.1": 2.54, "+0.2": 1.86}, "conductivity_over_the_bulk's_if_all_states_had_one_lifetime": 0.525}}, "density_of_states_at_the_chemical_potential_per_eV_and_atom_of_the_conductor": 0.293, "the_bulk's_density_of_states": 0.232, "work_function_eV": 4.2, "excess_energy_eV_per_atom": 0.151, "excess_energy_per_nominal_surface_J_m2": 1.3}, "PBEsol+SOC": {"lengths_scaled_by": 0.9918, "ballistic_conductance_along": {"[100]": {"in_quanta_of_2e2_over_h_per_nm_of_width": 5.89, "per_area_of_the_cross_section_per_fOhm_m2": 0.251, "the_bulk's_per_fOhm_m2": 0.34, "over_the_bulk's": 0.74, "quanta_with_the_chemical_potential_shifted_by_eV": {"-0.2": 8.18, "-0.1": 7.41, "+0.1": 4.81, "+0.2": 3.65}, "conductivity_over_the_bulk's_if_all_states_had_one_lifetime": 0.467}, "[1-10]": {"in_quanta_of_2e2_over_h_per_nm_of_width": 4.27, "per_area_of_the_cross_section_per_fOhm_m2": 0.182, "the_bulk's_per_fOhm_m2": 0.241, "over_the_bulk's": 0.755, "quanta_with_the_chemical_potential_shifted_by_eV": {"-0.2": 6.4, "-0.1": 5.85, "+0.1": 2.61, "+0.2": 1.72}, "conductivity_over_the_bulk's_if_all_states_had_one_lifetime": 0.423}}, "density_of_states_at_the_chemical_potential_per_eV_and_atom_of_the_conductor": 0.288, "the_bulk's_density_of_states": 0.218}}, "agreement_on_the_conductance_per_area": {"[100]": {"range_across_methods_as_percent_of_their_mean": 8, "it_is": "below the bulk's in every method"}, "[1-10]": {"range_across_methods_as_percent_of_their_mean": 5, "it_is": "below the bulk's in every method"}}, "inside_the_film": {"about": "In r²SCAN. The shares of the conductance along [100] weigh each state by its projections on the atoms' spheres, which favour d orbitals.", "layers": 10, "spacings_of_the_top_layers_in_the_bulk_and_here_A": [[1.832, 1.766], [1.832, 1.873], [1.832, 1.83]], "percent_of_the_conductance_by_layer_from_the_top": [["ZrSi2", 11.6], ["ZrSi2", 11.1], ["ZrSi2", 9.2], ["ZrSi2", 9.0], ["ZrSi2", 9.1], ["ZrSi2", 9.1], ["ZrSi2", 9.0], ["ZrSi2", 9.2], ["ZrSi2", 11.1], ["ZrSi2", 11.6]]}, "structure_in_r²SCAN": {"repeat_A": [[3.689, 0.0, 0.0], [1.8445, 7.4313, 0.0]], "currents'_directions": {"[100]": [1.0, 0.0, 0.0], "[1-10]": [0.241, -0.971, 0.0]}, "atoms_A": [["Si", 5.533, -3.65, 7.614], ["Si", 5.533, 0.518, 7.375], ["Zr", 3.689, -1.544, 7.581], ["Si", 3.689, -3.723, 9.259], ["Si", 5.533, -0.767, 9.343], ["Zr", 1.844, -5.904, 9.266], ["Si", 5.533, -3.724, 11.161], ["Si", 5.533, 0.778, 11.146], ["Zr", 3.689, -1.572, 11.181], ["Si", 3.689, -3.725, 12.98], ["Si", 5.533, -0.751, 12.996], ["Zr", 1.844, -5.866, 13.0], ["Si", 5.533, -3.711, 14.837], ["Si", 5.533, 0.766, 14.835], ["Zr", 3.689, -1.572, 14.832], ["Si", 3.689, -3.721, 16.663], ["Si", 5.533, -0.766, 16.665], ["Zr", 1.844, -5.859, 16.668], ["Si", 5.533, -3.707, 18.52], ["Si", 5.533, 0.751, 18.504], ["Zr", 3.689, -1.566, 18.5], ["Si", 3.689, -3.708, 20.339], ["Si", 5.533, -0.778, 20.354], ["Zr", 1.844, -5.86, 20.319], ["Si", 5.533, -3.709, 22.241], ["Si", 5.533, 0.767, 22.157], ["Zr", 3.689, -1.527, 22.234], ["Si", 3.689, -3.781, 23.886], ["Si", 5.533, -0.518, 24.125], ["Zr", 1.844, -5.887, 23.919]]}, "run_times": ["r²SCAN relaxation of a bulk crystal, in VASP, 2 runs (6 atoms): 143 to 250 s each on 16 vCPUs (AMD EPYC, Intel Xeon).", "r²SCAN bands of a bulk crystal, in VASP (6 atoms): 4,991 s on 32 vCPUs (AMD EPYC).", "PBEsol relaxation of a bulk crystal, in VASP, 2 runs (6 atoms): 55 to 274 s each on 16 vCPUs (AMD EPYC, Intel Xeon).", "PBEsol bands of a bulk crystal, in VASP (6 atoms): 1,603 s on 32 vCPUs (Intel Xeon).", "RPBE relaxation of a bulk crystal, in VASP, 2 runs (6 atoms): 57 to 218 s each on 16 vCPUs (AMD EPYC, Intel Xeon).", "RPBE bands of a bulk crystal, in VASP (6 atoms): 1,637 s on 32 vCPUs (AMD EPYC).", "PBEsol bands with spin–orbit coupling of a bulk crystal, in VASP (6 atoms): 8,973 s on 32 vCPUs (Intel Xeon).", "PBEsol relaxation of a film, in VASP, 2 runs (30 atoms): 1,342 to 1,928 s each on 32 vCPUs (Intel Xeon).", "r²SCAN relaxation of a film, in VASP (30 atoms): 2,215 s on 32 vCPUs (AMD EPYC).", "r²SCAN single point of a film, in VASP, 2 runs (30 atoms): 1,560 to 1,563 s each on 32 vCPUs (AMD EPYC, Intel Xeon).", "r²SCAN bands of a film, in VASP (30 atoms): 4,694 s on 32 vCPUs (AMD EPYC).", "r²SCAN single point of a bulk crystal, in VASP (6 atoms): 322 s on 16 vCPUs (AMD EPYC).", "PBEsol bands of a film, in VASP (30 atoms): 1,835 s on 32 vCPUs (AMD EPYC).", "PBEsol single point of a bulk crystal, in VASP (6 atoms): 247 s on 16 vCPUs (AMD EPYC).", "RPBE bands of a film, in VASP (30 atoms): 1,545 s on 32 vCPUs (Intel Xeon).", "RPBE single point of a bulk crystal, in VASP (6 atoms): 207 s on 16 vCPUs (AMD EPYC).", "PBEsol bands with spin–orbit coupling of a film, in VASP (30 atoms): 8,787 s on 32 vCPUs (AMD EPYC)."]}